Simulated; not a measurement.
{"formula": "TbMnO3", "space_group": "Pnma", "property": "the electronic and static permittivities, Born charges and optical vibrations at Γ", "method": {"name": "the dielectric response, starting from the crystal as relaxed in r²SCAN+D3", "program": "our DFT code", "run_in": "PBEsol+U", "as_run": ["Perturbation theory here doesn't take r²SCAN+D3 with spin, so the crystal was relaxed again in PBEsol+U, with a U of 3.9 eV on Mn. Its cell is then 0.7% larger, and its gap on the k-mesh is 1.35 eV."], "in_general": "Perturbation theory gives the electronic permittivity and Born charges, without dispersion corrections. Where it can't take the ground state's functional, the crystal is relaxed in another. Harmonic vibrations give the ions' part. Against measurements, r²SCAN's electronic permittivity was typically 5% off (HSE06's 2%), at worst 31% high or 66% low, and the top frequency 3%. Across 120 crystals, r²SCAN's static permittivity was typically 4% off below 20, and 21% above. Our DFT code gives the electrons' response and force constants. A repeat uses VASP. Our own scripts take slopes where VASP gives only forces or Berry phases, impose symmetry and sum rules, find the modes, and apply Gonze and Lee's formulas.", "caveats": ["In our tests on other crystals, without a U, PBEsol's electronic permittivity was typically 10% above measurement, and more at narrow gaps.", "Our PAW files hold the 4f electrons of Tb in the core, as those of a trivalent ion, so its 4f moments and levels are left out unless a method treats that shell by name."]}, "notes": ["Our DFT code calculated the response to a field and the vibrations at Γ by perturbation theory in PBEsol+U, for the relaxed crystal, in its magnetic order."], "values": {"electronic_permittivity": 6.25, "static_permittivity": 18.2, "refractive_index": 2.501, "birefringence": 0.208, "lowest_optical_vibration_at_Γ_in_cm⁻¹": 85, "highest_vibration_at_Γ_without_the_longitudinal_shift_in_cm⁻¹": 628, "highest_vibration_at_Γ_with_the_longitudinal_shift_in_cm⁻¹": 698}, "structure": {"cell": {"a": 5.805, "b": 7.379, "c": 5.259}, "sites": [["Tb", "4c", 0.0829, 0.25, 0.4813], ["Mn", "4a", 0, 0, 0], ["O", "4c", 0.4654, 0.25, 0.6098], ["O", "8d", 0.1762, 0.5527, 0.7028]], "relaxed_in": "r²SCAN+D3", "starting_structure": "a measured one from the Crystallography Open Database"}, "notes_on_the_results": {"notes": ["Perturbation theory here doesn't take r²SCAN+D3 with spin, so the crystal was relaxed again in PBEsol+U, with a U of 3.9 eV on Mn. Its cell is then 0.7% larger, and its gap on the k-mesh is 1.35 eV. In our tests on other crystals, without a U, PBEsol's electronic permittivity was typically 10% above measurement, and more at narrow gaps.", "Electronic permittivity ε∞, with the ions held: 6.34 along a, 5.69 along b and 6.73 along c, with a mean of 6.25. Well below the gap and above the vibrations, the mean gives a refractive index of 2.501, and the birefringence is 0.208.", "Born charges in e, as means over directions: Tb +3.86 (principal values +3.61, +3.70 and +4.27), Mn +3.25 (principal values +2.64, +3.42 and +3.70), O1 −2.34 (principal values −3.20, −2.08 and −1.74), O2 −2.39 (principal values −3.00, −2.19 and −1.97).", "Static permittivity, with the ions free and the cell held: 16.1 along a, 17.1 along b and 21.3 along c, with a mean of 18.2. Of the 11.9 that the ions add to the mean, 1.90 comes from the vibration at 179 cm⁻¹ (kinetic energy 36% Tb, 33% Mn and 31% O), 1.67 from that at 256 cm⁻¹ (48% Mn and 47% O) and 1.56 from that at 164 cm⁻¹ (39% Mn, 35% Tb and 26% O). The polar vibrations' mean frequency, weighted by what each adds and taken over inverse squares, is 236 cm⁻¹.", "Optical vibrations at Γ, without the longitudinal shift, run from 85 to 628 cm⁻¹, and number 57. The lowest one's kinetic energy is 84% Tb and 12% Mn, and the highest one's 98% O. With the field that a long polar wave brings, the highest frequency in any direction is 698 cm⁻¹, and that vibration's kinetic energy is 78% O and 20% Mn."]}, "run_times": {"this_calculation": ["Our DFT code, PBEsol+U single point, 4 runs (20 atoms, spin-polarised): from 11 s (24 k-points, light settings) to 25 s (54 k-points) on 4 vCPUs (AMD EPYC), summing to 71 s.", "Our DFT code, PBEsol+U single point (20 atoms, 160 k-points, spin-polarised): 31 s on 16 vCPUs (Intel Xeon).", "Our DFT code, PBEsol+U search for the lowest filling of the orbitals, 2 runs (20 atoms, 18 k-points, spin-polarised, light settings): 8 to 22 s each on 4 vCPUs (AMD EPYC).", "Our DFT code, PBEsol+U relaxation (20 atoms, 54 k-points, spin-polarised, 7 steps): 55 s on 16 vCPUs (Intel Xeon).", "Our DFT code, PBEsol+U single point with band energies, 3 runs (20 atoms, 160 k-points, spin-polarised): from 12 s (bands at 9 k-points) to 18 s (bands at 97 k-points) on 16 vCPUs (AMD EPYC), summing to 43 s.", "Our DFT code, PBEsol+U DFPT Γ-point phonons, permittivity and Born charges with their ground state (20 atoms, 72 k-points, 288-point k-mesh for the field's response in a reduced basis, spin-polarised): 14 min on 16 vCPUs (AMD EPYC).", "Together these used 4.3 vCPU-hours."]}}